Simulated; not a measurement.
{"formula": "ScCoGe3", "space_group": "Cmmm", "property": "electric field gradients and quadrupole couplings", "method": {"name": "r²SCAN", "program": "dft", "known_error": "In our tests on 74 crystals, 83 quadrupole couplings of various elements lay typically 10% from the measured ones, and within 25% four times in five, though small ones can be far off."}, "notes": ["The gradients are for atoms at rest. Vzz is the tensor's principal value of largest size. A coupling is the size of eQVzz/h, for the isotope's tabulated quadrupole moment Q (Stone, IAEA, INDC(NDS)-0833, 2021). A site's number counts its element's sites in the structure's order.", "The remaining notes are on the crystal's structure and ground state.", "r²SCAN puts the magnetic metals Cr, Fe and Co too low in energy beside many of their compounds, so one that has been made can seem unstable, most of all where that element is among its competing phases."], "caution": "Some of these results are doubtful; see the notes after them.", "structure": {"cell": {"a": 3.98, "b": 21.318, "c": 3.948}, "sites": [["Sc", "4i", 0, 0.168, 0], ["Co", "4j", 0, 0.3885, 0.5], ["Ge", "4i", 0, 0.4421, 0], ["Ge", "4j", 0, 0.0585, 0.5], ["Ge", "4j", 0, 0.2848, 0.5]], "relaxed_in": "r²SCAN", "starting_structure": "a calculated one from the Alexandria database"}, "values": {"sites": {"Sc": {"Vzz_1e21_V_per_m2": 1.33, "asymmetry": 0.47, "Vzz_axis": "along b", "isotope": "45Sc", "quadrupole_coupling_size_MHz": 7.08, "highest_NQR_line_MHz": 1.48}, "Co": {"Vzz_1e21_V_per_m2": -3.12, "asymmetry": 0.09, "isotope": "59Co", "quadrupole_coupling_size_MHz": 31.7, "highest_NQR_line_MHz": 6.79}, "Ge1": {"Vzz_1e21_V_per_m2": 15.0, "asymmetry": 0.1, "isotope": "73Ge", "quadrupole_coupling_size_MHz": 71.3, "highest_NQR_line_MHz": 11.9}, "Ge2": {"Vzz_1e21_V_per_m2": 14.0, "asymmetry": 0.18, "isotope": "73Ge", "quadrupole_coupling_size_MHz": 66.5, "highest_NQR_line_MHz": 11.1}, "Ge3": {"Vzz_1e21_V_per_m2": -7.14, "asymmetry": 0.99, "isotope": "73Ge", "quadrupole_coupling_size_MHz": 33.9, "highest_NQR_line_MHz": 5.16}}}, "ground_state": {"method": "r²SCAN", "program": "dft", "energy_above_hull_meV_per_atom": 39, "magnetic_order": "none"}, "notes_on_the_results": {"notes": ["At Co, Ge1, Ge2 and Ge3, a coarser mesh of k-points may change the gradient by up to a quarter, or by 0.04 × 10²¹ V/m² where it is small.", "Where the asymmetry is near 1, Vzz's sign and axis say little."]}, "run_times": {"this_property": ["r²SCAN single point with electric field gradients, 2 runs (10 atoms): 18 s (1,152 k-points) and 35 s (2,520 k-points) on 16 vCPUs (AMD EPYC)."]}}